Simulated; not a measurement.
{"formula": "K10O3I4", "space_group": "I4/mmm", "property": "relaxed structure and formation energy", "method": {"name": "r²SCAN+rVV10", "program": "dft"}, "notes": ["A learned potential took the relaxation's first steps, and DFT finished it. No distortion of lower symmetry was looked for, except any that an order of spins or orbitals brings, so the crystal may be unstable against one.", "The values with spin–orbit coupling rest on a further run, with no atom moved. All the others leave it out.", "The hull is built from a list of measured and predicted phases of these elements, in the same method. Most of those were relaxed by a learned potential and then loosely by DFT, which in a few left the potential's cell as it was.", "A label such as K1 counts that element's sites, in the structure's order.", "The formation energy is relative to bcc K, O₂ molecules and solid I₂.", "Our list of phases has no other structure of this formula, so none was compared.", "The gap in r²SCAN+rVV10 is typically 20 to 30% too narrow, by our tests."], "values": {"formation_energy_eV_per_atom": -1.476, "energy_above_hull_meV_per_atom": 0, "cohesive_energy_eV_per_atom": 2.86, "band_gap_eV": 1.63, "gap_is_direct": true, "least_direct_gap_eV": 1.63, "density_g_per_cm3": 2.99, "volume_Å3_per_atom": 30.9, "magnetic_order": "none", "formation_energy_with_spin_orbit_eV_per_atom": -1.469, "band_gap_with_spin_orbit_eV": 1.63, "least_direct_gap_with_spin_orbit_eV": 1.63, "dimensions_of_bonding": 3, "is_polar": false, "nearest_neighbours_Å": {"K–O": 2.54, "K–I": 3.55}, "neighbours": {"K1, K2 and K4": "2 O at 2.62 to 2.64 Å (179 to 180° apart), 4 I at 3.64 to 3.71 Å and 8 K at 3.67 to 3.71 Å [KO₂I₄ octahedron]", "K3": "1 O at 2.54 Å, 5 I (1 at 3.55 and 4 at 3.71 Å) and 4 K at 3.67 Å [KOI₅ octahedron]", "O1 and O2": "6 K at 2.54 to 2.64 Å", "I1": "9 K (1 at 3.55, 4 at 3.64 and 4 at 3.71 Å)", "I2": "12 K (8 at 3.70 and 4 at 3.71 Å)"}, "lowest_mixture_of_other_formulas": [{"formula": "K3OI", "space_group": "Pm-3m", "share_of_atoms": 0.588, "formation_energy_eV_per_atom": -1.441, "structure_is_from": "the Materials Project"}, {"formula": "K4OI2", "space_group": "I4/mmm", "share_of_atoms": 0.412, "formation_energy_eV_per_atom": -1.526, "structure_is_from": "the Materials Project"}], "energy_above_that_mixture_meV_per_atom": -1}, "structure": {"cell": {"a": 5.239, "c": 38.269}, "sites": [["K", "4c", 0, 0.5, 0], ["K", "4e", 0, 0, 0.0687], ["K", "4e", 0, 0, 0.2042], ["K", "8g", 0, 0.5, 0.1369], ["O", "2a", 0, 0, 0], ["O", "4e", 0, 0, 0.1377], ["I", "4e", 0, 0, 0.297], ["I", "4e", 0, 0, 0.4318]], "relaxed_in": "r²SCAN+rVV10", "before_relaxation": {"source": "a calculated one from the Alexandria database", "space_group": "I4/mmm", "cell": {"a": 5.366, "c": 39.282}, "sites": [["K", "4c", 0, 0.5, 0], ["K", "4e", 0, 0, 0.0688], ["K", "4e", 0, 0, 0.2036], ["K", "8g", 0, 0.5, 0.1372], ["O", "2a", 0, 0, 0], ["O", "4e", 0, 0, 0.1377], ["I", "4e", 0, 0, 0.2967], ["I", "4e", 0, 0, 0.4317]]}}, "notes_on_the_results": {"notes": ["The relaxed crystal is itself among the listed phases, one from Alexandria.", "No moments survive from a start with parallel spins.", "The band gap is direct, at Γ."], "on_the_method": {"known_error": "On compounds with a large volume per atom in our tests, it missed measured formation enthalpies by 0.06 eV per atom and volumes by 1.7% on average. Its competing phases and elements may have used any of our builds. Put on one zero, their energies agreed within 0.13 meV per atom in nine of ten, but about one magnetic run in fifty ended in another state."}}, "run_times": {"relaxation_and_ground_state": ["The learned potential PET-MAD, first guess at the structure, which DFT may not use (17 atoms): 13 s on 4 vCPUs (AMD EPYC).", "r²SCAN+rVV10 single point, 3 runs (17 atoms): from 17 s (25 k-points) to 38 s (81 k-points) on 4 vCPUs (Intel Xeon), summing to 84 s.", "r²SCAN+rVV10 relaxation (17 atoms, 25 k-points, 5 steps): 11 s on 16 vCPUs (Intel Xeon).", "r²SCAN+rVV10 single point with band energies (17 atoms, 25 k-points, bands at 29 k-points): 8 s on 16 vCPUs (AMD EPYC).", "r²SCAN+rVV10 single point with band energies, 3 runs (17 atoms, 25 k-points): from 17 s (bands at 6 k-points) to 22 s (bands at 4 k-points) on 4 vCPUs (Intel Xeon), summing to 56 s.", "r²SCAN+rVV10+SOC single point with band energies (17 atoms, 25 k-points, bands at 7 k-points): 15 s on 16 vCPUs (AMD EPYC).", "Together these used 19 vCPU-minutes."]}}